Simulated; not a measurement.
{"formula": "SrMgAgIn2", "space_group": "Imm2", "property": "optical response and colour of a metal", "method": {"name": "r²SCAN", "program": "dft", "known_error": "In our tests on 21 metals, its reflectance near 633 nm missed the measured one by 4 percentage points in the median, but by 19 to 28 in copper, TiN and AuAl₂, and in an earlier test by 38 in VN."}, "notes": ["The spectrum is that of independent particles, without local fields or spin–orbit coupling. The free electrons' damping isn't calculated, but taken as 0.1 eV. The transitions between bands are smeared by 0.1 eV, and their lifetimes, which would smooth peaks and dips, are left out.", "A reflectance is a flat surface's at normal incidence, and the colour is that of its mirror reflection in daylight. They and ε are means over polarisations. The film is free-standing and has that mean ε, and the sunlight is AM1.5G. The sphere is far smaller than the wavelength, and a value for a range is a mean over photon energy. The dip is the lowest clear local minimum from 390 to 750 nm, and its place is only rough.", "r²SCAN puts the filled d bands of Ag too high, so any transitions from them begin too low, in a true metal by some tenths of an eV.", "The lowest plasmon is taken as the first energy at which ε₁ rises through zero with an ε₂ under 2, or under 5 if that zero is sharp. The strongest peak of energy loss can lie far higher. Over 8 eV ε₁ often grazes zero, so the plasmon can be many eV wide, and another zero could have counted. Its energy hasn't been tested against measurement."], "structure": {"cell": {"a": 4.519, "b": 4.654, "c": 12.53}, "sites": [["Sr", "2a", 0, 0, 0], ["Mg", "2b", 0, 0.5, 0.2428], ["Ag", "2a", 0, 0, 0.6084], ["In", "2a", 0, 0, 0.3886], ["In", "2b", 0, 0.5, 0.7373]], "relaxed_in": "r²SCAN", "starting_structure": "a calculated one from the Alexandria database"}, "values": {"unscreened_plasma_energy_of_free_electrons_eV": 5.36, "least_unscreened_plasma_energy_over_polarisations_eV": 5.2, "polarisation_of_plasmon_and_onset": "none, as they are those of the mean ε", "lowest_plasmon_eV": 10.75, "interband_onset_eV": null, "reflectance_percent": {"450 nm": 55, "550 nm": 59, "633 nm": 56, "650 nm": 55}, "permittivity_at_633_nm": {"ε1": -2.4, "ε2": 19}, "dip_in_reflectance": {"wavelength_nm": 420, "reflectance_percent": 51}, "interband_ε2": {"0.5 eV": 38, "0.75 eV": 22, "1 eV": 13, "1.25 eV": 13, "1.5 eV": 18, "2 eV": 19, "3 eV": 12, "5 eV": 3.2}, "plasmonic_quality_−ε1/ε2_at_633_nm": 0.12, "colour_CIELAB": {"L*": 81, "a*": -1, "b*": 3, "C*": 3}, "sunlight_absorbed_by_an_opaque_piece_percent": 38, "daylight_through_a_10_nm_film_percent": 26, "width_of_hyperbolic_range_eV": 0.0, "absorption_of_a_small_sphere_in_water_um2_per_um3": {"400 to 700 nm": 19, "700 to 1350 nm": 7.2}, "mean_interband_ε2_from_800_to_2500_nm": 19}, "ground_state": {"method": "r²SCAN", "program": "dft", "energy_above_hull_meV_per_atom": 74, "magnetic_order": "none"}, "notes_on_the_results": {"notes": ["The free electrons' plasma energy is 5.36 eV (5.4 along a, 5.2 along b and 5.5 along c). The mean ε₁ first rises through zero at 1.48 eV, but with an ε₂ of 18 that is too damped to count as a plasmon. The lowest zero that is sharp, or has little loss, is the plasmon at 10.75 eV.", "Up to 8 eV, the mean ε₂ of the transitions between bands has a local peak of 21 at 1.6 eV. It is already over 1 at 0.3 eV, the lowest energy that is looked at, so no onset is given. A clear window, in which it stays under 1 just above the plasmon, is looked for only where the plasmon lies under 5 eV.", "At 633 nm, depending on the polarisation, it reflects 57% along a, 55% along b and 55% along c, a contrast of 2 points.", "The absorption of a small sphere of it in water has no strong, clear peak between 0.5 and 5 eV, but rises to 160 μm² per μm³ by 5 eV. The sphere's plasmon needs ε₁ near −3.5 and a small ε₂.", "From 1.34 eV to 1.63 eV, ε₁ is negative for one polarisation and positive for another. But to count as hyperbolic it has to be larger in size than ε₂ in both, and no such range is 0.05 eV wide. Within that stretch it comes nearest at 1.44 eV, where ε is −2.1 + 20i along a, 6.3 + 16i along b and −6.1 + 14i along c."]}, "run_times": {"this_property": ["r²SCAN single point with independent-particle optics (5 atoms, 480 k-points, 240-point k-mesh for the optics, 76 bands, k·p interpolation between the k-points): 58 s on 4 vCPUs (AMD EPYC)."]}}